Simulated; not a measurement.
{"formula": "Ba2OsO5(OH)", "space_group": "Cm", "property": "band gap", "method": {"name": "HSE06, without phonons or spin–orbit coupling", "program": "dft", "known_error": "In our one test on a magnet of a 4d or 5d metal HSE06's gap was about 2 eV wider than the measured one, and in 44 magnetic insulators of 3d metals it missed by 0.7 eV on average."}, "notes": ["Whether the gap is direct is judged in the zone of the magnetic cell, which is twice as large as the crystal's primitive cell and folds its bands.", "Spin–orbit coupling, which is left out, may change this gap.", "An atomic sphere holds only a third to three quarters of a 4d or 5d ion's spin.", "The remaining notes are on the crystal's structure and ground state.", "The magnetic orders were compared without spin–orbit coupling, which is strong on Os, and can change which is lowest.", "r²SCAN can choose the wrong magnetic order, or give one to a crystal that really has none."], "caution": "Some of these results are doubtful; see the notes after them.", "structure": {"cell": {"a": 8.005, "b": 9.055, "c": 5.479, "beta": 133.03}, "sites": [["Ba", "4b", 0, 0.2367, 0], ["Os", "2a", 0.5013, 0, 0.5041], ["O", "2a", 0.1829, 0, 0.3986], ["O", "2a", 0.2842, 0, 0.0513], ["O", "2a", 0.6197, 0, 0.9236], ["O", "2a", 0.7565, 0, 0.5733], ["O", "4b", 0.4972, 0.2108, 0.5021], ["H", "2a", 0.1889, 0, 0.5813]], "relaxed_in": "r²SCAN", "starting_structure": "a calculated one from the Alexandria database"}, "values": {"band_gap_eV": 1.49, "gap_type": "direct", "least_direct_gap_eV": 1.49, "band_gap_with_spin_orbit_eV": null, "sizes_of_the_largest_moments_within_atomic_spheres_μB": {"Os": 0.38, "O": 0.11}}, "ground_state": {"method": "r²SCAN", "program": "dft", "energy_above_hull_meV_per_atom": 0, "band_gap_eV": 0.33, "band_gap_with_spin_orbit_eV": 0.35, "magnetic_order": "antiferromagnetic"}, "notes_on_the_results": {"notes": ["HSE06 can hold up moments and open a false gap in a compound of a 4d or 5d metal that is really a metal, as many ruthenates and molybdates are.", "HSE06 with spin–orbit coupling isn't set up here for magnets. The change that the coupling makes in r²SCAN would leave a gap of 1.51 eV, but what it does to this partly filled shell there needn't hold in HSE06."]}, "run_times": {"this_property": ["HSE06 single point with band energies (20 atoms, 30 k-points, bands at 4 k-points, spin-polarised): 73 s on 16 vCPUs (Intel Xeon)."]}}